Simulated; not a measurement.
{"series": "C on Sr's site in different crystals", "what_changes": "the host, in order of its band gap", "about": "These values are gathered from the members' own records, and the series may have further members that aren't given here. A pair of members is compared in the methods that have both. The methods disagree on it if two put it in opposite orders, each by more than any stated margin, and it's otherwise too close to tell if one is within that margin. Signs are counted likewise. A percentage is null where the mean size is within the margin. Agreement between methods doesn't show that they're right.", "quantities": [{"quantity": "the donor level, at which it stops being positive, in eV below the conduction-band bottom", "methods_and_checks": ["Each member is one guest atom in a supercell at one k-point, corrected for the cell's size, and usually by a larger cell in r²SCAN, which in narrow gaps has four. With VASP its structures were searched for in PBEsol and relaxed in r²SCAN, with rVV10 where that is named. The hybrids HSE06 and DD-RSH-CAM, in our DFT code, start mainly from those and from each other's, and r²SCAN's levels are set against HSE06's band edges, so the three aren't independent. Spin–orbit coupling is left out. Where an element has several sites, members may be on different ones. A value that isn't settled is left out, and the members' own records have further doubts. On 104 measured levels r²SCAN was 14% of the gap off on average, which passed our mark. It missed on 3d metals on a site and in Ge. On 105 measured levels HSE06 was 13% of the gap off on average, which passed our mark. It missed on 3d metals on a site, on interstitials and in Ge. On 98 measured levels DD-RSH-CAM was 16% of the gap off on average, which passed our mark. It missed on 3d metals on a site, on interstitials, in Ge, on single acceptors, on interstitial hydrogen and on 3d metals. The tests of the method as it's run here weren't blind: the calculation, and our rules for which values count, were refined after results on those cases had been seen, though nothing was fitted to them. In earlier blind tests against measurement, all three passed our mark on hydrogen and missed it on single donors, and r²SCAN passed it on 3d metals and missed it on single acceptors. A level in the gap is never negative, so the tally of signs says nothing here."], "members": [{"member": "SrTiO3 (Pm-3m)", "note": "It is (+2/0) in r²SCAN and DD-RSH-CAM. A hydrogen-like model gives it in HSE06. The host is probably unstable at 0 K.", "r²SCAN": 0.12, "HSE06": 0.0, "DD-RSH-CAM": 0.23}, {"member": "SrBi2Ta2O9 (Cmc2_1)", "note": "It is (+2/0) in each method.", "r²SCAN": 0.5, "HSE06": 0.27, "DD-RSH-CAM": 0.44}], "agreement": {"margin": 0.05, "all methods": {"on_each_member's_sign": {"agree": 1, "disagree": 0, "too_close_to_tell": 1}, "on_each_pair's_order": {"agree": 1, "disagree": 0}}, "HSE06 against r²SCAN": {"on_each_member's_sign": {"agree": 1, "disagree": 0, "too_close_to_tell": 1}, "on_each_pair's_order": {"agree": 1, "disagree": 0}, "mean_difference": -0.175, "mean_absolute_difference_as_percent_of_the_mean_size": 56.5, "mean_absolute_difference_in_changes_between_members_as_percent_of_their_mean_size": 28.9}, "DD-RSH-CAM against r²SCAN": {"on_each_member's_sign": {"agree": 2, "disagree": 0}, "on_each_pair's_order": {"agree": 1, "disagree": 0}, "mean_difference": 0.025, "mean_absolute_difference_as_percent_of_the_mean_size": 27.4, "mean_absolute_difference_in_changes_between_members_as_percent_of_their_mean_size": 44.7}}}, {"quantity": "formation energy from the elements at 0 K, with the Fermi level in mid-gap, in eV", "methods_and_checks": ["The guest comes from its element at 0 K, and any atom that it replaces returns to its own, so no compound limits their chemical potentials. The Fermi level is in the middle of HSE06's gap, and each method has its own lowest charge there. The elements have r²SCAN's structures and magnetic orders in each method, but for weak moments and moves worth under 0.05 eV, and any change that r²SCAN found in a larger supercell is added in each. Unless it's noted otherwise, the r²SCAN and rev-vdW-DF2 values are VASP's, shifted by our DFT code's difference from it on single points in r²SCAN. The HSE06 value comes from the same code and supercells as its levels, with no dispersion forces. The rev-vdW-DF2 value comes from single points in VASP on r²SCAN's structures and spins, at each charge within 0.5 eV of the lowest in r²SCAN. HSE06's and rev-vdW-DF2's formation energies haven't been checked against measurements."], "members": [{"member": "SrTiO3 (Pm-3m)", "note": "The shift of VASP's values is 0.30 eV downwards. The host is probably unstable at 0 K.", "r²SCAN": 5.71, "HSE06": 4.93, "rev-vdW-DF2": 5.59}, {"member": "SrBi2Ta2O9 (Cmc2_1)", "note": "The shift of VASP's values is 0.21 eV downwards.", "r²SCAN": 6.17, "HSE06": 5.64, "rev-vdW-DF2": 6.07}], "agreement": {"margin": 0.1, "all methods": {"on_each_member's_sign": {"agree": 2, "disagree": 0}, "on_each_pair's_order": {"agree": 1, "disagree": 0}}, "HSE06 against r²SCAN": {"on_each_member's_sign": {"agree": 2, "disagree": 0}, "on_each_pair's_order": {"agree": 1, "disagree": 0}, "mean_difference": -0.655, "mean_absolute_difference_as_percent_of_the_mean_size": 11.0, "mean_absolute_difference_in_changes_between_members_as_percent_of_their_mean_size": 54.3}, "rev-vdW-DF2 against r²SCAN": {"on_each_member's_sign": {"agree": 2, "disagree": 0}, "on_each_pair's_order": {"agree": 1, "disagree": 0}, "mean_difference": -0.11, "mean_absolute_difference_as_percent_of_the_mean_size": 1.9, "mean_absolute_difference_in_changes_between_members_as_percent_of_their_mean_size": 4.3}}}]}